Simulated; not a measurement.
{"formula": "BiCrO3", "space_group": "P2_1/c", "property": "refractive index and optical absorption", "method": {"name": "r²SCAN+U by independent particles, moved to HSE06's gap, without excitons, local fields, phonons or spin–orbit coupling", "program": "dft", "known_error": "We have no test on magnets, and in our tests on 54 other crystals with direct gaps over 1.2 eV, it missed the refractive index measured below the gap by 3% on average."}, "notes": ["In a magnet one shift for all transitions is crude, and those within an ion's own shell, which colour many such crystals, are missing. If p, d or f levels of Bi form a band edge, spin–orbit coupling mixes them, which can brighten a weak or forbidden transition, though not one that parity forbids, and can shrink the spread between polarisations.", "The onsets share the error of HSE06's gap. In our tests on 44 magnetic insulators of 3d metals, HSE06 missed the measured gap, mostly an edge of absorption, by 0.7 eV on average, and was usually too wide.", "Coordinates of k are in the reciprocal axes of the conventional cell.", "The remaining notes are on the crystal's structure and ground state.", "In our tests on oxides, the gap in r²SCAN with a U missed measured ones by 0.5 eV on average, and was about as often too wide as too narrow.", "With spin–orbit coupling a gap in r²SCAN+U is usually too narrow, so it needn't be nearer the real one than the gap without.", "r²SCAN+U can choose the wrong magnetic order, or give one to a crystal that really has none."], "caution": "Some of these results are doubtful; see the notes after them.", "values": {"refractive_index_at_long_wavelengths": 2.43, "electronic_permittivity": 5.89, "refractive_index_at_589_nm": 2.55, "refractive_index_at_589_nm_by_polarisation": {"at 36° from c": 2.51, "along b": 2.55, "at 50° from a": 2.59}, "birefringence_at_long_wavelengths": 0.061, "birefringence_at_589_nm": 0.079, "abbe_number": 15, "onset_of_direct_absorption_at_1_per_μm_eV": 3.02, "onset_above_band_gap_eV": 0.16, "onset_of_direct_absorption_at_10_per_μm_eV": 3.56, "direct_absorption_at_589_nm_per_μm": 0, "efficiency_of_an_ideal_solar_cell_0.5_μm_thick_by_direct_absorption_percent": 4.2}, "structure": {"cell": {"a": 7.147, "b": 5.035, "c": 7.182, "beta": 104.08}, "sites": [["Bi", "4e", 0.1535, 0.2646, 0.1553], ["Cr", "4e", 0.4251, 0.7531, 0.0571], ["O", "4e", 0.1691, 0.6188, 0.5473], ["O", "4e", 0.3114, 0.0936, 0.4403], ["O", "4e", 0.4388, 0.5667, 0.3117]], "relaxed_in": "r²SCAN+U (U = 1 eV on Cr)", "starting_structure": "a calculated one from the Alexandria database"}, "ground_state": {"method": "r²SCAN+U", "program": "dft", "energy_above_hull_meV_per_atom": 42, "magnetic_order": "antiferromagnetic"}, "notes_on_the_results": {"notes": ["Every transition is moved up by 0.96 eV, which makes the least direct gap 2.92 eV, as in HSE06. The band gap in HSE06 is 2.86 eV, and without phonons nothing is absorbed between the two.", "The transition across r²SCAN+U's least direct gap, at a point near k = (0.48, 0.33, −0.01), is weak: its Kane energy 2|p|²/m is 0.10 eV, as a mean over polarisations. No transition at that point up to 3.0 eV higher has a mean Kane energy of 1 eV.", "Some polarisation reaches 1 per μm at 2.94 eV, and at 3.33 eV all of them do, a spread of 0.38 eV. The first polarisation lies at 36° from a and the last at 36° from c, 76° apart.", "Up to 10 eV, the mean ε₂, smoothed by 0.1 eV, has a peak of 9.3 at 6.8 eV.", "Sunlight (AM1.5G) offers 2.7 mA/cm² above the band gap of 2.86 eV, of which a film 500 nm thick on a mirror, with no reflection at its front, absorbs 1.8 by direct transitions. With only the radiative loss of a perfect absorber with that gap, a film's efficiency would be 4.2%.", "Spin–orbit coupling, which is left out, narrows the band gap by an estimated 0.20 eV, and may move the onsets by as much. The Abbe number would be lower, with the edge so near to blue light.", "The remaining notes are on the crystal's structure and ground state.", "Another structure of this formula, one from the Materials Project in space group Pnma, lies 22 meV per atom below the crystal.", "Another structure of this formula, a measured one (COD 4004038) in space group C2/c, lies 22 meV per atom below the crystal."]}, "run_times": {"this_property": ["HSE06 single point with band energies (20 atoms, 24 k-points, bands at 8 k-points, spin-polarised): 60 s on 16 vCPUs (AMD EPYC).", "r²SCAN+U single point with independent-particle optics (20 atoms, 168 k-points, 84-point k-mesh for the optics, 171 bands, k·p interpolation between the k-points, spin-polarised): 1.8 min on 16 vCPUs (AMD EPYC).", "r²SCAN+U single point with independent-particle optics (20 atoms, 168 k-points, 1 k-point for the optics, 48 empty bands, spin-polarised): 85 s on 16 vCPUs (AMD EPYC).", "Together these used 67 vCPU-minutes."]}}